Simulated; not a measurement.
{"formula": "Rb5OsO6", "space_group": "C2/m", "property": "relaxed structure and formation energy", "method": {"name": "r²SCAN", "program": "dft", "known_error": "On oxides and halides in our tests, it missed measured formation enthalpies by 0.07 eV per atom and volumes by 1% on average. Its competing phases and elements may have used any of our builds. Put on one zero, their energies agreed within 0.13 meV per atom in nine of ten, but about one magnetic run in fifty ended in another state."}, "notes": ["A learned potential took the relaxation's first steps, and DFT finished it. No distortion of lower symmetry was looked for, except any that an order of spins or orbitals brings, so the crystal may be unstable against one.", "The values with spin–orbit coupling rest on a further run, with no atom moved and the spins started along c. All the others leave it out.", "The hull is built from a list of measured and predicted phases of these elements, in the same method. Most of those were relaxed by a learned potential and then loosely by DFT, which in a few left the potential's cell as it was.", "In our tests the cohesive energies of 22 transition metals missed by 0.4 eV per atom on average, and a compound carries its elements' errors in proportion.", "A label such as Rb1 counts that element's sites, in the structure's order.", "The formation energy is relative to bcc Rb, hcp Os and O₂ molecules.", "Our list of phases has no other structure of this formula, so none was compared.", "The magnetic orders were compared without spin–orbit coupling, which is strong on Os, and can change which is lowest.", "r²SCAN can choose the wrong magnetic order, or give one to a crystal that really has none."], "caution": "Some of these results are doubtful; see the notes after them.", "values": {"formation_energy_eV_per_atom": -1.477, "energy_above_hull_meV_per_atom": 0, "cohesive_energy_eV_per_atom": 3.89, "band_gap_eV": 0.14, "gap_is_direct": false, "least_direct_gap_eV": 0.2, "density_g_per_cm3": 5.22, "volume_Å3_per_atom": 18.93, "magnetic_order": "ferromagnetic", "kind_of_order_is_decided_in_this_method": false, "net_moment_μB_per_formula_unit": 1.0, "formation_energy_with_spin_orbit_eV_per_atom": -1.481, "band_gap_with_spin_orbit_eV": 0.15, "dimensions_of_bonding": 3, "is_polar": false, "nearest_neighbours_Å": {"Os–O": 1.9, "Rb–O": 2.71}, "neighbours": {"Rb1": "6 O (4 at 2.72 and 2 at 3.45 Å)", "Rb2": "6 O (2 at 2.71, 2 at 2.75 and 2 at 3.41 Å)", "Rb3": "6 O (4 at 2.80 and 2 at 2.83 Å)", "Os": "6 O (4 at 1.90 and 2 at 1.93 Å) [OsO₆ octahedron]", "O1": "1 Os at 1.93 Å and 5 Rb (2 at 2.71, 2 at 2.80 and 1 at 3.45 Å)", "O2": "1 Os at 1.90 Å and 5 Rb (4 at 2.72 to 2.83 and 1 at 3.41 Å)"}, "shortest_distances_of_other_pairs_Å": {"Rb–Os": 3.72, "Rb–Rb": 3.72}, "lowest_mixture_of_other_formulas": [{"formula": "Rb4OsO6", "space_group": "R-3c", "share_of_atoms": 0.458, "formation_energy_eV_per_atom": -1.534, "structure_is_from": "Alexandria"}, {"formula": "Rb4OsO5", "space_group": "P-1", "share_of_atoms": 0.417, "formation_energy_eV_per_atom": -1.523, "structure_is_by_analogy": true}, {"formula": "Rb2O", "space_group": "Fm-3m", "share_of_atoms": 0.125, "formation_energy_eV_per_atom": -1.059, "structure_is_from": "the Materials Project"}], "energy_above_that_mixture_meV_per_atom": -7}, "structure": {"cell": {"a": 6.639, "b": 11.376, "c": 6.432, "beta": 110.72}, "sites": [["Rb", "2a", 0, 0, 0], ["Rb", "4g", 0, 0.334, 0], ["Rb", "4h", 0, 0.1666, 0.5], ["Os", "2d", 0, 0.5, 0.5], ["O", "4i", 0.3258, 0, 0.6845], ["O", "8j", 0.179, 0.3822, 0.6837]], "relaxed_in": "r²SCAN", "before_relaxation": {"source": "a calculated one, made by putting other elements into a structure from the Materials Project or the Crystallography Open Database and relaxing it with the learned potential PET-OMat", "space_group": "C2/m", "cell": {"a": 6.725, "b": 11.574, "c": 6.554, "beta": 110.71}, "sites": [["Rb", "2a", 0, 0, 0], ["Rb", "4g", 0, 0.3383, 0], ["Rb", "4h", 0, 0.1669, 0.5], ["Os", "2d", 0, 0.5, 0.5], ["O", "4i", 0.3255, 0, 0.6799], ["O", "8j", 0.1793, 0.3818, 0.6849]]}}, "notes_on_the_results": {"notes": ["Opposed spins lay about as low or lower in the rougher runs, and that order may not have been relaxed in the structure by which parallel spins then gained, so the kind of order isn't decided.", "The relaxed crystal is itself among the listed phases, one built by analogy with a form of Na₅OsO₆.", "A distortion to a lower symmetry strains the crystal by up to 0.3% and shifts atoms by up to 0.03 Å, which is averaged out in the structure that is given. Before that averaging, Os has 6 O (2 at 1.87 and 4 at 1.93 Å).", "The band gap is indirect, from the zone-boundary point k = (0.5, 0.5, 0) to a point near k = (0.23, 0.83, −0.23). Both edges of the gap belong to the majority spin. The least direct gap within one spin lies at a point near k = (0.24, 0.22, −0.25). Here k is in the reciprocal axes of the conventional cell.", "Spin–orbit coupling changes the gap by at most a third, and on average narrows the direct gaps by under a third of the least one, so the bands are taken not to be inverted by it.", "Without a U, the gap in r²SCAN of a compound with moments on an open d shell can be several times too narrow."]}, "run_times": {"relaxation_and_ground_state": ["The learned potential PET-MAD, first guess at the structure, which DFT may not use (12 atoms): 15 s on 4 vCPUs (AMD EPYC).", "r²SCAN single point, 6 runs (12 atoms): from 15 s (100 k-points, light settings) to 32 s (96 k-points, spin-polarised, light settings) on 4 vCPUs (Intel Xeon), summing to 2.6 min.", "r²SCAN single point, 13 runs (spin-polarised): from 7 s (24 atoms, 48 k-points, light settings) to 57 s (24 atoms, 256 k-points) on 16 vCPUs, summing to 4.8 min.", "r²SCAN relaxation, 3 runs (spin-polarised): from 23 s (12 atoms, 180 k-points, 7 steps) to 3.6 min (24 atoms, 96 k-points, 11 steps) on 16 vCPUs, summing to 5.3 min.", "r²SCAN single point with band energies, 3 runs (12 atoms, spin-polarised): from 8 s (4×4×4 k-mesh, bands at 21 k-points) to 52 s (210 k-points, bands at 304 k-points) on 16 vCPUs, summing to 74 s.", "r²SCAN+SOC single point with band energies, 2 runs (12 atoms, 4×4×4 k-mesh): 15 s (bands at 21 k-points) and 19 s (with a search for the band edges over many further k-points) on 16 vCPUs (AMD EPYC).", "Together these used 3.4 vCPU-hours."]}}